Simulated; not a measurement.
{"material": "A free film of tetragonal (P4₂/nmc) ZrO2 with (110) faces, 4 layers of cations thick, at its crystal's own lattice, with 2 × (O replaced by 2 F) on each face of the cell", "series": ["A free film of tetragonal (P4₂/nmc) ZrO2 with (110) faces, 4 layers of cations thick, at its crystal's own lattice, with both faces ended alike. What changes is the ending.", "A free film of tetragonal (P4₂/nmc) ZrO2 with (110) faces, at its crystal's own lattice, with 2 × (O replaced by 2 F) on each face of the cell. What changes is the thickness.", "A free film of a compound in the phase tetragonal (P4₂/nmc) with (110) faces, 4 layers of cations thick, at its crystal's own lattice, with 2 × (O replaced by 2 F) on each face of the cell. What changes is the compound.", "A free film of ZrO2 with faces that come from the fluorite cube's {100}, 4 layers of cations thick, at its crystal's own lattice, with 2 × (O replaced by 2 F) on each face of the cell. What changes is the phase and its face."], "method": "Plane-wave PAW DFT in VASP 6.6.1, with static nuclei and a 600 eV cutoff, on a neutral periodic film of Zr8O12F8 with 14 Å of vacuum and a dipole correction. It was cut from the crystal's r²SCAN+rVV10 structure (indexed on a cell of 3.595, 3.595 and 5.204 Å at 90.0°, 90.0° and 90.0°), with a face of 5.084 × 5.204 Å at 90.0°. Energies are on a 2×2 k-mesh that is shifted off Γ. Levels are on a 2×2 one with Γ, which can miss a band's edge, and so are HSE06's energies, as differences from r²SCAN+rVV10's. One-shot HSE06 is HSE06's energy and levels on r²SCAN+rVV10's orbitals, without self-consistency. There is no vibrational energy, substrate or electrode. The learned potential PET-MAD, with an electrostatic term of ours, relaxed 593 arrangements of a face on 1 cut of the crystal, with the inside held, and then 58 whole films. It also relaxed 4 starts made from the forms that like films take at another thickness or strain, in a smaller cell or in a like compound. With steps from PET-MAD, r²SCAN+rVV10 relaxed 2 structures, and this is the lowest. The others ended +0.25 eV from it. One that only DFT keeps may have little or no barrier against leaving its phase. No larger cell was searched, and no other phase unless this film or a like one fell into it. Every atom was free, with no symmetry. The other functionals' values are single points on that structure and on its crystal's. By our own marks, a film keeps its phase if at most a twentieth of its middle layers' bonds break, as few are new, and as vectors they lie within 0.3 Å of the crystal's on average, and keep 40% of the differences between their lengths. A bond that moves by over 1.2 Å counts as broken.", "known_errors": ["We have no measured energy for this sort of ending.", "The crystals' ionisation energies in HSE06, one-shot or self-consistent, against 9 from photoemission on oxides and GaN: 7% off on average (our mark is 10%), and 3 are too large in size; the changes between them are 71% off (mark 50%), and 24 of 27 go the right way. This missed our marks.", "A search with twice the effort, from another seed, found a lower form, by over 0.02 J/m², in 3 of 34 films with an ending or moved ions that keep their phase. The largest gain was 0.09 J/m², or 8% of their mean surface energy.", "The records give the forms so found, but a film with no such start may have missed as much.", "In PBEsol, Quantum ESPRESSO's energies for each area differ from VASP's by 1.1% on average, in 82 of our bare films.", "On average over the 319 of our bare ZrO2 films that had both, one-shot HSE06 differs from self-consistent HSE06 by 0.2% in the energy for each area, +0.05 eV (+0.6%) in the ionisation energy and +0.12 eV (+2.4%) in the gap."], "doubts": ["Some of these results are doubtful; see the notes after them."], "thickness_at_the_crystal's_density_nm": 1.02, "r²SCAN+rVV10_phase": "Of the 48 bonds that its middle has as cut, it has broken 8, and it has made 0 new. As vectors they lie 0.60 Å from the crystal's, and have 176% of the differences between their lengths. The coordination there is 6.8. So it has left its phase, as it was cut. Of the compound's crystals that we calculated, each turned and strained to fit, the nearest to its middle is monoclinic (P2₁/c), with the atoms a root-mean-square 0.16 Å off, and the next is non-polar orthorhombic (Pbcn), at 0.32 Å. That is no close fit.", "energies": {"about": "The film's energy over that of its crystal and the gases, for the area of its two faces, so it's their mean. The cell takes up 8 HF and gives off 4 H2O, as free molecules at 0 K.", "excess_energy_J_per_m2": {"r²SCAN+rVV10": -1.457, "r²SCAN": -1.618, "PBEsol": -1.408, "LDA": -1.574, "one-shot HSE06": -1.552, "HSE06": -1.554}, "the_compound's_usual_phase": "monoclinic (P2₁/c)", "the_film's_energy_over_that_phase's_crystal_and_the_gases_meV_per_cation": {"r²SCAN+rVV10": -540.7, "r²SCAN": -588.2, "PBEsol": -502.5, "LDA": -595.0, "one-shot HSE06": -544.2, "HSE06": -546.1}, "its_own_crystal's_part_of_that_meV_per_cation": {"r²SCAN+rVV10": 60.9, "r²SCAN": 79.8, "PBEsol": 78.7, "LDA": 54.7, "one-shot HSE06": 96.6, "HSE06": 95.3}, "coverage": "7.56 × (O replaced by 2 F) per nm²", "energy_of_the_change_from_the_bare_film_eV": {"for": "each (O replaced by 2 F)", "r²SCAN+rVV10": -3.147, "r²SCAN": -3.068, "PBEsol": -2.839, "LDA": -3.239, "one-shot HSE06": -2.938, "HSE06": -2.939, "methods_agree_on_the_sign": "yes"}}, "r²SCAN+rVV10_stress": {"about": "The film's stress beyond its crystal's, as the mean of its two faces. It's positive where a face would shrink, and x is along the cell's first axis.", "excess_stress_N_per_m": {"xx": -3.39, "yy": -5.5, "xy": 0.0}}, "levels_eV": {"the_top's_vacuum_over_the_bottom's": {"r²SCAN+rVV10": 0.0, "r²SCAN": 0.0, "PBEsol": 0.0, "LDA": 0.0, "HSE06": 0.0}, "about_the_edges": "Against the vacuum beside each face. The film's own edges are its last filled and first empty levels, wherever in the film they lie.", "the_film's_own_edges": {"r²SCAN+rVV10": {"top": {"ionisation_energy": 7.83, "electron_affinity": 3.41}, "bottom": {"ionisation_energy": 7.83, "electron_affinity": 3.4}, "gap": 4.43}, "one-shot HSE06": {"top": {"ionisation_energy": 8.58, "electron_affinity": 2.94}, "bottom": {"ionisation_energy": 8.57, "electron_affinity": 2.93}, "gap": 5.64}, "HSE06": {"top": {"ionisation_energy": 8.6, "electron_affinity": 3.05}, "bottom": {"ionisation_energy": 8.6, "electron_affinity": 3.05}, "gap": 5.55}}}, "r²SCAN+rVV10_structure": {"about": "Coordinations are Hoppe's effective ones, with their weighted bond lengths. An anion's charge is Bader's, with its hydrogens'. A face's anions are those down to 1.2 Å under its outer layer of cations.", "space_group_within_0.05_A": "P2_1/c", "its_cut_leaves_two_like_faces": true, "the_crystal": {"coordination": 6.7, "bond_A": 2.156, "bader_charge_e": 2.69, "anions": ["8 O on 4 cations at 2.23 Å, -1.34 e"]}, "layers_of_cations_from_the_top": {"coordination": [6.9, 6.8, 6.8, 6.9], "bond_A": [2.092, 2.126, 2.126, 2.092], "bader_charge_e": [2.78, 2.68, 2.68, 2.78]}, "spacings_between_them_A": [2.835, 2.348, 2.835], "their_changes_from_the_crystal's_percent": [11.5, -7.6, 11.5], "each_face's_anions_and_any_foreign_ones_inside": {"top": ["4 F on 2 cations at 2.11 Å, -0.75 e", "2 O on 3 cations at 2.07 Å, -1.29 e"], "bottom": ["4 F on 2 cations at 2.11 Å, -0.75 e", "2 O on 3 cations at 2.07 Å, -1.29 e"]}, "cell_A": [[5.084, 0.0, 0.0], [0.0, 5.204, 0.0], [0.0, 0.0, 24.5]], "fractional_positions": {"F": "0.1982 0.8505 0.7139; 0.3021 0.3505 0.7139; 0.7115 0.9458 0.6924; 0.7886 0.4459 0.6924; 0.2112 0.0191 0.3076; 0.2881 0.5192 0.3076; 0.6977 0.1145 0.2861; 0.8015 0.6144 0.2861", "Zr": "0.0397 0.1474 0.6636; 0.4603 0.6474 0.6636; 0.9621 0.4791 0.5479; 0.5377 0.9791 0.5479; 0.4620 0.4858 0.4521; 0.0376 0.9858 0.4521; 0.5394 0.8175 0.3364; 0.9600 0.3175 0.3364", "O": "0.3031 0.9545 0.6172; 0.1969 0.4544 0.6172; 0.8156 0.1613 0.5933; 0.6841 0.6612 0.5932; 0.2463 0.7176 0.5091; 0.2535 0.2176 0.5091; 0.7463 0.2473 0.4909; 0.7535 0.7473 0.4909; 0.3157 0.8038 0.4068; 0.1841 0.3037 0.4067; 0.8029 0.0105 0.3828; 0.6966 0.5104 0.3828"}}, "notes_on_the_results": {"doubts": ["This film has left the phase that it was cut from, so its values are those of what it became, and its energy for each area isn't that phase's surface energy. ", "The bare film keeps this phase only while its symmetry is held, and the ending's energy counts from that held film."]}, "run_times": ["a crystal's r²SCAN+rVV10 relaxation in VASP, with steps from PET-MAD, 10 runs (12 to 24 atoms): 274 to 1,537 s each on 16 vCPUs (AMD EPYC, Intel Xeon).", "a search of the faces with the learned potential PET-MAD, 5 runs (24 to 28 atoms): 130 to 468 s each on 16 vCPUs (AMD EPYC, Intel Xeon).", "a film's r²SCAN+rVV10 relaxation in VASP, with steps from PET-MAD, 8 runs (24 to 28 atoms): 284 to 2,138 s each on 16 vCPUs (AMD EPYC, Intel Xeon).", "relaxations with the learned potential PET-MAD, 4 runs (24 to 28 atoms): 29 to 58 s each on 8 vCPUs (AMD EPYC, Intel Xeon).", "a film's single points in VASP, in r²SCAN+rVV10, r²SCAN, PBEsol and the LDA, with Bader's charges by critic2, 2 runs (24 to 28 atoms): 290 to 350 s each on 16 vCPUs (AMD EPYC).", "a film's one-shot HSE06 single point in VASP, after one in r²SCAN+rVV10, 2 runs (24 to 28 atoms): 192 to 379 s each on 16 vCPUs (AMD EPYC, Intel Xeon).", "a film's HSE06 single point in VASP, after one in r²SCAN+rVV10, 2 runs (24 to 28 atoms): 1,397 to 1,873 s each on 16 vCPUs (AMD EPYC, Intel Xeon).", "a crystal's single points in VASP, in r²SCAN+rVV10, r²SCAN, PBEsol and the LDA, with Bader's charges by critic2 (12 atoms): 221 s on 8 vCPUs (AMD EPYC).", "a crystal's one-shot HSE06 single point in VASP, after one in r²SCAN+rVV10, 3 runs (12 atoms): 158 to 197 s each on 8 vCPUs (AMD EPYC).", "a crystal's HSE06 single point in VASP, after one in r²SCAN+rVV10 (12 atoms): 736 s on 16 vCPUs (AMD EPYC).", "a crystal's single points in VASP, in r²SCAN+rVV10, r²SCAN, PBEsol and the LDA, with Bader's charges by critic2, 2 runs (12 atoms): 155 to 179 s each on 16 vCPUs (AMD EPYC).", "a crystal's HSE06 single point in VASP, after one in r²SCAN+rVV10, 2 runs (12 atoms): 952 to 1,148 s each on 32 vCPUs (AMD EPYC).", "a crystal's r²SCAN+rVV10 relaxation in VASP, with steps from PET-MAD, 2 runs (12 atoms): 330 to 446 s each on 8 vCPUs (Intel Xeon).", "a molecule's r²SCAN+rVV10 relaxation in VASP, and its single points in the other functionals, 2 runs (2 to 3 atoms): 457 to 496 s each on 16 vCPUs (AMD EPYC)."]}